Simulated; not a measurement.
{"formula": "La2NiTiO6", "space_group": "R-3", "property": "magnetic ground state among collinear orders", "method": {"name": "r²SCAN+U (U = 2.4 eV on Ni and 1.4 eV on Ti)", "program": "dft", "known_error": "On oxides and halides with a U in our tests, it told rightly whether a magnet has a net moment or is an antiferromagnet in 158 of 184, missed measured ordered moments by 0.3 μB on average, and gave an order to 10 of 11 that really have none. Its competing phases and elements may have used any of our builds. Put on one zero, their energies agreed within 0.13 meV per atom in nine of ten, but about one magnetic run in fifty ended in another state."}, "notes": ["The moments are spins alone, and a site's is that within a sphere whose radius is about 0.4 of its atom's shortest bond.", "In our tests on oxides of divalent Mn or Ni, the gap in r²SCAN with a U was mostly too narrow, by up to 1.8 eV."], "caution": "Some of these results are doubtful; see the notes after them.", "structure": {"cell": {"a": 5.596, "c": 13.395}, "sites": [["La", "6c", 0, 0, 0.2493], ["Ni", "3a", 0, 0, 0], ["Ti", "3b", 0, 0, 0.5], ["O", "18f", 0.0106, 0.4341, 0.2488]], "relaxed_in": "r²SCAN+U (U = 2.4 eV on Ni and 1.4 eV on Ti)", "starting_structure": "a calculated one from the Alexandria database"}, "values": {"magnetic_order": "antiferromagnetic", "kind_of_order_is_decided_in_this_method": true, "net_moment_μB_per_formula_unit": 0.0, "site_moments_μB": {"Ni": [1.69, -1.69], "O": [0.03, -0.03]}, "list_of_orders": [{"order": "the ground state's order (spins opposed in 1/3 of the Ni–Ni pairs at 5.51 Å)", "energy_meV_per_magnetic_atom": -6.2}, {"order": "spins opposed in all of the Ni–Ni pairs at 5.51 Å", "energy_meV_per_magnetic_atom": -5.5}, {"order": "spins opposed in 2/3 of the Ni–Ni pairs at 5.51 Å", "energy_meV_per_magnetic_atom": -0.1}, {"order": "parallel spins", "energy_meV_per_magnetic_atom": 0}]}, "ground_state": {"method": "r²SCAN+U", "program": "dft", "energy_above_hull_meV_per_atom": 7}, "notes_on_the_results": {"notes": ["By their coarse meshes of k-points, the list's energies can be several meV off.", "The crystal lies 7 meV per atom above another structure of this formula, one from the Materials Project in space group P2_1/c.", "Spins are opposed in 1/3 of the Ni–Ni pairs at 5.51 Å and in 2/3 at 5.60 Å. The spins form alternating (101) layers, 4.6 Å apart.", "This is the lowest state found from five collinear starts. The list's distances and energies, per Ni, are from rougher runs with fewer k-points, on the structure relaxed from parallel spins. With the full k-points, and relaxed only where that promised a gain, this state lies 6.3 meV per Ni below parallel spins. Relaxing this order promised next to no gain, so its structure is the one to which the parallel start relaxed. The list leaves out the state without moments, which lies at +2379."]}}